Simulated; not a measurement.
{"formula": "Mn3O2(BO3)", "space_group": "P2/m", "property": "band gap", "method": {"name": "HSE06, without phonons or spin–orbit coupling", "program": "dft", "known_error": "In our tests on 44 magnetic insulators of 3d metals, HSE06 missed the measured gap, mostly an edge of absorption, by 0.7 eV on average, and was usually too wide."}, "notes": ["Whether the gap is direct is judged in the zone of the magnetic cell, which is twice as large as the crystal's primitive cell and folds its bands.", "HSE06 can hold up moments and open a false gap in a compound that is really a metal, as many with one d electron or a mixed valence are.", "The remaining notes are on the crystal's structure and ground state.", "r²SCAN+U can choose the wrong magnetic order, or give one to a crystal that really has none."], "caution": "The crystal's structure or ground state is in some doubt; see the notes after the results.", "values": {"band_gap_eV": 0.99, "gap_type": "indirect", "least_direct_gap_eV": 1.02, "sizes_of_the_largest_moments_within_atomic_spheres_μB": {"Mn": 4.23}}, "structure": {"cell": {"a": 5.571, "b": 3.028, "c": 11.077, "beta": 96.07}, "sites": [["Mn", "1a", 0, 0, 0], ["Mn", "1c", 0, 0, 0.5], ["Mn", "1d", 0.5, 0, 0], ["Mn", "1h", 0.5, 0.5, 0.5], ["Mn", "2n", 0.2118, 0.5, 0.769], ["B", "2m", 0.2946, 0, 0.259], ["O", "2m", 0.0668, 0, 0.1935], ["O", "2m", 0.3125, 0, 0.3835], ["O", "2m", 0.4991, 0, 0.8006], ["O", "2n", 0.1699, 0.5, 0.5842], ["O", "2n", 0.2589, 0.5, 0.9744]], "relaxed_in": "r²SCAN+U (U = 1.7 eV on Mn)", "starting_structure": "a guess, made by putting other elements into another crystal's structure, and relaxing or resizing it with learned potentials"}, "ground_state": {"method": "r²SCAN+U", "program": "dft", "energy_above_hull_meV_per_atom": 1, "band_gap_eV": 0.13, "magnetic_order": "antiferromagnetic"}, "notes_on_the_results": {"notes": ["The remaining notes are on the crystal's structure and ground state.", "In its magnetic order, a distortion shifts atoms by up to 0.06 Å, which is averaged out in the structure that is given."]}, "run_times": {"this_property": ["HSE06 single point with band energies, 3 runs (36 atoms, 24 k-points, bands at 5 k-points, spin-polarised): 1.7 to 1.8 min each on 16 vCPUs (AMD EPYC), summing to 5.2 min.", "PBEsol+U single point, 2 runs (36 atoms, 8 k-points, spin-polarised): 11 to 13 s each on 4 vCPUs (AMD EPYC).", "PBEsol+U search for the lowest filling of the orbitals (36 atoms, 8 k-points, spin-polarised, light settings): 21 s on 4 vCPUs (AMD EPYC).", "Together these used 86 vCPU-minutes."]}}